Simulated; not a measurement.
{"formula": "C26H36MnN2O14", "space_group": "P-1", "property": "magnetic ground state among collinear orders", "method": {"name": "r²SCAN+rVV10", "program": "dft", "known_error": "On insulators without a U in our tests, it told rightly whether a magnet has a net moment or is an antiferromagnet in 124 of 135, missed measured ordered moments by 0.4 μB on average, and gave an order to 9 of 22 that really have none. Its competing phases and elements may have used any of our builds. Put on one zero, their energies agreed within 0.13 meV per atom in nine of ten, but about one magnetic run in fifty ended in another state."}, "notes": ["The moments are spins alone, and a site's is that within a sphere whose radius is about 0.4 of its atom's shortest bond.", "Without a U, the gap in r²SCAN+rVV10 of a compound with moments on an open d shell can be several times too narrow."], "caution": "Some of these results are doubtful; see the notes after them.", "structure": {"cell": {"a": 7.168, "b": 7.496, "c": 13.514, "alpha": 85.7, "beta": 83.25, "gamma": 73.27}, "sites": [["N", "2i", 0.335, 0.763, 0.7524], ["H", "2i", 0.0119, 0.3455, 0.0744], ["H", "2i", 0.0907, 0.6272, 0.0256], ["H", "2i", 0.114, 0.1581, 0.8284], ["H", "2i", 0.1343, 0.5471, 0.409], ["H", "2i", 0.1286, 0.0434, 0.6382], ["H", "2i", 0.1845, 0.2945, 0.54], ["H", "2i", 0.1908, 0.1488, 0.1881], ["H", "2i", 0.197, 0.8091, 0.1463], ["H", "2i", 0.2595, 0.9542, 0.8252], ["H", "2i", 0.2368, 0.8966, 0.318], ["H", "2i", 0.3259, 0.1792, 0.9539], ["H", "2i", 0.3325, 0.6089, 0.5258], ["H", "2i", 0.3645, 0.8371, 0.0616], ["H", "2i", 0.3826, 0.0186, 0.6075], ["H", "2i", 0.3282, 0.3085, 0.0398], ["H", "2i", 0.3985, 0.6035, 0.8816], ["H", "2i", 0.4372, 0.3026, 0.6191], ["H", "2i", 0.4663, 0.3004, 0.8021], ["Mn", "1a", 0, 0, 0], ["C", "2i", 0.1232, 0.52, 0.2121], ["C", "2i", 0.157, 0.4043, 0.3895], ["C", "2i", 0.1562, 0.3671, 0.2902], ["C", "2i", 0.1868, 0.2621, 0.4632], ["C", "2i", 0.1875, 0.1825, 0.2649], ["C", "2i", 0.2162, 0.0396, 0.337], ["C", "2i", 0.216, 0.079, 0.4365], ["C", "2i", 0.2652, 0.9534, 0.6026], ["C", "2i", 0.317, 0.7643, 0.6549], ["C", "2i", 0.3495, 0.6015, 0.6045], ["C", "2i", 0.3875, 0.5988, 0.8026], ["C", "2i", 0.4057, 0.4319, 0.6572], ["C", "2i", 0.4248, 0.4295, 0.7581], ["O", "2i", 0.054, 0.7139, 0.9673], ["O", "2i", 0.0767, 0.6871, 0.2373], ["O", "2i", 0.1444, 0.475, 0.1212], ["O", "2i", 0.1987, 0.0619, 0.8698], ["O", "2i", 0.2321, 0.8961, 0.0943], ["O", "2i", 0.2476, 0.9288, 0.5012], ["O", "2i", 0.4064, 0.2418, 0.9831]], "relaxed_in": "r²SCAN+rVV10", "starting_structure": "a measured one from the Crystallography Open Database"}, "values": {"magnetic_order": "ferromagnetic", "kind_of_order_is_decided_in_this_method": false, "net_moment_μB_per_formula_unit": 5.0, "magnetisation_T": 0.084, "site_moments_μB": {"Mn": 4.23}, "list_of_orders": [{"order": "spins opposed in all of the Mn–Mn pairs at 7.17 Å, all at 7.50 Å and all at 13.51 Å", "energy_meV_per_magnetic_atom": -0.1}, {"order": "spins opposed in none of the Mn–Mn pairs at 7.17 Å, all at 7.50 Å and all at 13.51 Å", "energy_meV_per_magnetic_atom": -0.1}, {"order": "spins opposed in none of the Mn–Mn pairs at 7.17 Å, all at 7.50 Å and none at 13.51 Å", "energy_meV_per_magnetic_atom": 0.0}, {"order": "spins opposed in all of the Mn–Mn pairs at 7.17 Å, all at 7.50 Å and none at 13.51 Å", "energy_meV_per_magnetic_atom": 0.0}, {"order": "parallel spins", "energy_meV_per_magnetic_atom": 0}]}, "ground_state": {"method": "r²SCAN+rVV10", "program": "dft", "energy_above_hull_meV_per_atom": 146}, "notes_on_the_results": {"notes": ["By their coarse meshes of k-points, the list's energies can be several meV off.", "Its volume ends 7% smaller than in the measured structure from which it began. The calculation leaves out thermal and zero-point expansion.", "The magnetic order is undecided, since the lowest states are too close to rank with confidence. One of them has opposed spins and no net moment, and the values are for another. The spins lie 7.2 Å or more apart and hardly couple, so they would be paramagnetic at all but the lowest temperatures.", "No state is clearly lower than this one, of those found from eight collinear starts. The list's distances and energies, per Mn, are from rougher runs with fewer k-points, on the structure relaxed from parallel spins. With the full k-points, and relaxed only where that promised a gain, the best other state lies 0.1 meV per Mn lower. That is so slight that parallel spins are shown by convention. The list leaves out further states, from 0.0 up.", "Holding a net 1 μB per Mn in place of 5 costs 2.0 eV with no atom moved, so that wasn't relaxed. Holding a net 3 μB per Mn in place of 5 costs 1.8 eV with no atom moved, so that wasn't relaxed."]}}